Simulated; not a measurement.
{"formula": "EuIn2As2", "space_group": "P6_3/mmc", "property": "relaxed structure and ground state", "method": {"name": "HSEsol", "program": "dft", "in_general": "The crystal is relaxed with density functional theory in a plane-wave PAW code, using HSEsol, a hybrid of PBEsol with a quarter of exact exchange at short range, with spin. DFT starts from a learned potential's guess (PET-MAD or PET-OMat) where that lies near the starting structure, and from the starting structure too where the guess goes far. A few collinear magnetic orders are tried wherever a moment survives, and the relaxation keeps the starting symmetry unless such an order lowers it. All this is at 0 K, for perfectly ordered crystals, without zero-point energy, spin–orbit coupling, a Hubbard U or long-range dispersion forces. Here r²SCAN relaxes each crystal first and searches its magnetic orders. HSEsol then relaxes it again on a coarser k-mesh, and its energy is corrected to the usual mesh by the change that r²SCAN shows between the two. In HSE06, where we tested it, that leaves an error of about 2 meV per atom in an insulator, and up to 20 in a metal. Where both functionals give a crystal no moments and a gap of over 0.15 eV, and r²SCAN shows that the coarser mesh displaces its structure, that is corrected in the same way.", "caveats": ["HSEsol keeps HSE06's screening length, which HSE06's authors chose partly by its agreement with 13 solids' measured band gaps."]}, "notes": ["Eu's 4f electrons are in the valence. Functionals often place such levels poorly, and we haven't tested HSEsol on them."], "values": {"volume_Å3_per_atom": 27.11, "density_g_per_cm3": 6.51, "formation_energy_eV_per_atom": -0.755, "band_gap_eV": 0.0, "magnetic_order": "ferromagnetic", "net_spin_moment_μB_per_formula_unit": 7.0, "largest_atomic_spin_moment_μB": 6.91}, "structure": {"cell": {"a": 4.195, "c": 17.783}, "sites": [["Eu", "2a", 0, 0, 0], ["In", "4f", "1/3", "2/3", 0.1723], ["As", "4f", "1/3", "2/3", 0.6071]], "relaxed_in": "HSEsol", "starting_structure": "a measured one from the Crystallography Open Database", "before_relaxation": {"space_group": "P6_3/mmc", "cell": {"a": 4.207, "c": 17.889}, "sites": [["Eu", "2a", 0, 0, 0], ["In", "4f", "1/3", "2/3", 0.1727], ["As", "4f", "1/3", "2/3", 0.6075]]}}, "measured": ["Measured at 90 K: a = 4.207 Å and c = 17.889 Å (Goforth et al., Inorganic Chemistry, 2008; COD 4306483). The relaxed volume is 1.2% smaller. In the measured cell, the relaxed fractional coordinates put every atom within 0.01 Å of its measured place."], "notes_on_the_results": {"notes": ["Relaxed EuIn₂As₂: space group P6_3/mmc, 10 atoms in the primitive cell, 27.11 Å³ per atom, 6.51 g/cm³", "Neighbours: Eu has 6 As at 3.08 Å [EuAs₆ octahedron, angles 86 to 94°]. In has 3 As at 2.69 Å and 1 In at 2.76 Å [InAs₃, with angles of 103°]. As has 3 In at 2.69 Å and 3 Eu at 3.08 Å. The shortest Eu–In distance is 3.91 Å.", "Formation energy: −0.755 eV per atom, from distorted bcc Eu (space group Cmme, antiferromagnetic in the lowest state that our search found in HSEsol), tetragonal In (space group I4/mmm) and black As (space group Cmce; HSEsol puts this form 19 meV per atom lower than grey As).", "Magnetism: undecided, since HSEsol can't rank its best parallel and opposed orders. The results here are for the one that is ferromagnetic, with a net moment of 7.00 μB per formula unit (μ₀M = 0.602 T). The moments within atomic spheres, whose radii are about 0.4 of each atom's shortest bond and so grow with it, are Eu 6.91 μB. r²SCAN searched the magnetic orders from seven collinear starts, and its best with opposed spins was then relaxed in HSEsol too. In HSEsol that lies 0.3 meV per Eu above parallel spins, give or take 100 on these k-meshes, which is too little to rank them. In r²SCAN itself, the best order with opposed spins lies 0.8 meV per Eu above parallel spins.", "r²SCAN had relaxed the crystal to 27.83 Å³ per atom.", "Band gap (HSEsol): none, or under 0.05 eV. The band edges aren't followed once the gap has closed, so how far the bands overlap or have crossed is unknown. The run keeps the crystal's symmetry, so it would miss a gap that needs orbitals or charges to order."]}, "run_times": {"this_calculation": ["r²SCAN single point, 7 runs (10 atoms, spin-polarised): from 21 s (72 k-points) to 53 s (288 k-points, light settings) on 4 vCPUs (Intel Xeon), summing to 4.9 min.", "r²SCAN single point, 11 runs (spin-polarised): from 9 s (10 atoms, 432 k-points) to 2.2 min (40 atoms, 72 k-points, light settings) on 16 vCPUs, summing to 7.1 min.", "r²SCAN relaxation (10 atoms, 243 k-points, spin-polarised, 5 steps): 54 s on 16 vCPUs (Intel Xeon).", "HSEsol single point, 4 runs (10 atoms, 72 k-points, spin-polarised): 1.9 to 6.8 min each on 16 vCPUs, summing to 14 min.", "PBEsol+U single point, 5 runs (10 atoms, 16 k-points, spin-polarised): 5 to 23 s each on 4 vCPUs (Intel Xeon), summing to 71 s.", "PBEsol+U search for the lowest filling of the orbitals, 2 runs (10 atoms, 16 k-points, spin-polarised, light settings): 11 to 40 s each on 4 vCPUs (Intel Xeon).", "HSEsol relaxation, 2 runs (10 atoms, 72 k-points, spin-polarised, 5 steps): 6.8 to 28 min each on 16 vCPUs.", "r²SCAN single point with band energies, 4 runs (10 atoms, 432 k-points, spin-polarised): from 12 s (bands at 22 k-points) to 59 s (bands at 96 k-points) on 16 vCPUs, summing to 2.4 min.", "HSEsol single point with band energies, 4 runs (10 atoms, 98 k-points, spin-polarised): from 2.8 min (bands at 2 k-points) to 24 min (bands at 14 k-points) on 16 vCPUs, summing to 42 min.", "HSEsol single point with band energies (10 atoms, 98 k-points, bands at 2 k-points, spin-polarised): 85 s on 32 vCPUs (AMD EPYC).", "Together these used 28 vCPU-hours."]}}